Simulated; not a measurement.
{"film": "amorphous InGaZnO₄", "defect": "an oxygen vacancy", "method": "Plane-wave PAW DFT in VASP 6.6.1, with the potentials In_d, Ga_d_GW, Zn, O and H, at 450 eV, in a periodic amorphous cell of about 72 metal atoms, made self-consistent at the one k-point (¼, ¼, ¼). Each run begins with a rough one in PBEsol, which in a charged cell gives a BRMIX warning, as it starts from neutral atoms. Every run is a single point at a structure that r²SCAN relaxed in our DFT code, in a cell that a learned potential had quenched. A defect's structure is a minimum from a search about one site. It needn't be the lowest there, nor its charge the stable one. The cell has one defect for about 100 O, and a uniform background cancels any charge. Its O are matched to the perfect film's by the least movement, which also names any vacant site, and a distance from the defect is from the nearest of that site and its H. The O K edge is the absorption of X-rays by one O's 1s electron, in the dipole approximation, as the mean of three polarisations. The cell is made self-consistent, without spin, with a whole 1s electron or half of one taken from that O and from the cell, in the meta-GGA r²SCAN or LAK. With that density held, the empty levels are found at four special k-points. A line's energy is its level, plus the cost in total energy of the whole hole in the same functional, plus one constant for each method, which puts crystalline ZnO's highest peak at 537.6 eV, the median of seven published spectra, which span 1.1 eV. Lines are Gaussians, 1 eV wide at half height, and there are no vibrations or excitations of a second electron. Everything is for 528 to 548 eV. The edge is where the cross-section first reaches 0.25 Mb, the mean energy is weighted by it, and a peak is a maximum that stands out by 3% of the highest. An initial-state shift is the depth of r²SCAN's 1s level with no hole, less the mean in the perfect cell. For that, the levels of the half of the atoms that lie furthest from the defect are aligned with the perfect cell's. The O is the hydroxyl's, or at a vacancy the one within 4 Å whose level the vacancy changes most, up or down. It's compared with the O at the same site of the perfect film. A film's spectrum would be the mean over all its O. In, Ga and Zn count as bonded to O within 2.65, 2.35 and 2.5 Å, and to H within 2.45, 2.2 and 2.25, and H to O within 1.3.", "film's_making": "The film is modelled by 8 cubic, periodic and stoichiometric cells of 168 atoms, with no surface and no hydrogen of their own. A learned potential cooled each from a melt, at 10 K/ps from 1,900 to 700 K, at no pressure. r²SCAN relaxed the cells to zero pressure, though a cube keeps a shear stress of about 1 GPa, and aged them: it put a vacancy (neutral, and +2) or a proton at each O, or a hydride beside each metal atom, relaxed, undid that and relaxed again, and kept any form that was over 0.04 eV lower with no O–O or metal–metal bond. A wider search can still find lower ones. A sputtered or ALD film isn't made so, and its structure may differ.", "known_errors": "At three sites in r²SCAN with a whole hole, a 3×3×3 mesh in place of the four k-points changed the cross-section by 1% on average, and moved the edge and peaks by at most 0.1 eV, though a faint peak can come or go. No larger cell was tried, and no second code has repeated a spectrum.", "lab_check": "Six measured peaks of crystalline β-Ga₂O₃, In₂O₃ and Mg(OH)₂ were compared with our nearest ones. On the scale that we had fixed beforehand, from the highest peaks of ZnO and MgO, r²SCAN's with a whole hole were 1.0 eV off on average, or 30% of the peaks' spacing, which misses our bar of 15%. That matched different peaks of MgO, so after seeing the spectra we set the scale here on ZnO alone. On it the miss is 0.5 eV (15%) with a whole hole in either functional, which is no fresh test. Half a hole does as well on the oxides, but gives no separate first peak in the hydroxide. The heights weren't checked, and we found no measured spectrum of a film like these or of a defect.", "series": "O K edges: oxygen vacancies in amorphous InGaZnO₄", "cell": {"name": "cell 2, site 134", "atoms_with_no_defect": "In24 Ga24 Zn24 O96", "side_Å": 12.93, "film's_density_g/cm³": 5.84}, "charge": "0", "metals_about_the_vacant_site_in_the_perfect_film": "In3Zn", "atoms_within_4_Å_of_the_defect_or_described_below,_by_their_numbers_in_this_cell,_xyz_in_Å": "the vacant site: 0.00 0.00 0.00; In 16: -0.41 1.23 -0.20; In 0: -1.42 -1.34 -0.87; Zn 54: 1.63 -0.56 -1.37; O 88: 0.90 1.81 1.40; O 80: 0.68 -2.28 -0.80; O 106: 0.79 1.28 -2.02; In 9: 0.84 0.15 2.78; O 133: 1.76 -1.39 1.89; O 151: -2.88 -0.31 0.44; Ga 45: 0.75 -2.67 1.02; O 90: -1.08 -2.43 1.31; O 156: -1.24 0.37 2.79; O 96: -2.14 2.00 -1.13; O 161: 3.14 0.18 -0.46; O 81: -1.67 -0.63 -3.06; Zn 70: -0.42 0.91 -3.47; In 22: 3.01 1.81 0.92; In 14: -2.59 -1.19 2.44; Ga 46: -3.71 0.97 -0.60", "about_this_form": ["In r²SCAN this form's highest filled level lies 0.3 to 0.7 eV under the conduction edge. "], "O": "atom 106", "is": "the most changed O within 4 Å", "neighbours_(and_how_many_O_each_metal_has)": "Ga at 1.91 Å (4 O), Zn at 1.93 Å (4 O), Zn at 2.13 Å (4 O), In at 2.18 Å (3 O)", "from_the_defect_Å": 2.52, "in_the_perfect_film": "Ga at 1.87 Å (4 O), Zn at 1.90 Å (4 O), In at 2.10 Å (5 O)", "moved_from_there_Å": 0.34, "initial-state_shift_in_r²SCAN_eV": 0.36, "of_which_the_change_from_the_perfect_film_eV": 0.57, "absorption_in_the_perfect_film": {"cross-section_in_Mb_at_every_0.5_eV_from_528_eV": {"r²SCAN, whole hole": "0.00 0.00 0.00 0.00 0.00 0.01 0.04 0.13 0.28 0.47 0.69 0.75 0.70 0.77 0.82 0.66 0.62 0.73 0.82 0.96 1.07 0.99 0.79 0.62 0.55 0.53 0.52 0.52 0.53 0.51 0.42 0.35 0.32 0.31 0.32 0.33 0.29 0.28 0.30 0.30 0.29", "r²SCAN, half a hole": "0.00 0.00 0.00 0.00 0.01 0.04 0.09 0.17 0.29 0.46 0.63 0.63 0.67 0.85 0.88 0.72 0.68 0.73 0.85 0.97 1.06 1.16 1.07 0.87 0.75 0.72 0.71 0.71 0.74 0.66 0.53 0.46 0.43 0.41 0.40 0.37 0.34 0.34 0.34 0.33 0.33", "LAK, whole hole": "0.00 0.00 0.00 0.00 0.00 0.01 0.05 0.15 0.31 0.50 0.69 0.72 0.71 0.79 0.75 0.60 0.60 0.72 0.79 0.92 1.01 0.92 0.74 0.60 0.54 0.51 0.51 0.51 0.52 0.50 0.41 0.34 0.32 0.31 0.32 0.32 0.29 0.28 0.29 0.29 0.28"}, "peaks_in_eV_(and_Mb)": {"r²SCAN, whole hole": "533.3 (0.75), 534.8 (0.83), 538.0 (1.07)", "r²SCAN, half a hole": "534.8 (0.91), 538.5 (1.16)", "LAK, whole hole": "534.7 (0.80), 538.0 (1.01)"}, "edge_eV": {"r²SCAN, whole hole": 531.92, "r²SCAN, half a hole": 531.86, "LAK, whole hole": 531.83}, "mean_energy_eV": {"r²SCAN, whole hole": 538.62, "r²SCAN, half a hole": 538.94, "LAK, whole hole": 538.58}}, "absorption_with_the_defect": {"cross-section_in_Mb_at_every_0.5_eV_from_528_eV": {"r²SCAN, whole hole": "0.00 0.00 0.00 0.00 0.00 0.01 0.05 0.15 0.26 0.36 0.46 0.62 0.80 0.80 0.81 1.00 1.04 0.95 1.02 1.12 1.02 0.81 0.66 0.56 0.50 0.45 0.41 0.39 0.39 0.39 0.39 0.37 0.35 0.34 0.34 0.35 0.33 0.29 0.26 0.26 0.26", "r²SCAN, half a hole": "0.00 0.00 0.00 0.00 0.01 0.06 0.13 0.21 0.30 0.36 0.42 0.58 0.76 0.75 0.80 1.00 1.06 1.07 1.15 1.20 1.20 1.12 0.96 0.80 0.71 0.63 0.57 0.55 0.53 0.50 0.46 0.44 0.42 0.42 0.43 0.41 0.36 0.32 0.30 0.29 0.29", "LAK, whole hole": "0.00 0.00 0.00 0.00 0.00 0.02 0.07 0.18 0.29 0.36 0.46 0.63 0.77 0.76 0.82 1.00 0.97 0.89 1.00 1.08 0.94 0.73 0.61 0.54 0.50 0.44 0.39 0.38 0.37 0.37 0.38 0.36 0.35 0.33 0.33 0.34 0.32 0.28 0.26 0.26 0.25"}, "peaks_in_eV_(and_Mb)": {"r²SCAN, whole hole": "534.2 (0.82), 535.8 (1.06), 537.5 (1.12)", "r²SCAN, half a hole": "537.8 (1.21)", "LAK, whole hole": "535.7 (1.02), 537.4 (1.08)"}, "edge_eV": {"r²SCAN, whole hole": 531.94, "r²SCAN, half a hole": 531.7, "LAK, whole hole": 531.8}, "mean_energy_eV": {"r²SCAN, whole hole": 538.46, "r²SCAN, half a hole": 538.7, "LAK, whole hole": 538.41}}, "change_from_the_perfect_film_eV": {"edge": {"r²SCAN, whole hole": 0.01, "r²SCAN, half a hole": -0.16, "LAK, whole hole": -0.03}, "mean energy": {"r²SCAN, whole hole": -0.16, "r²SCAN, half a hole": -0.24, "LAK, whole hole": -0.17}}, "run_times": ["r²SCAN ground state, with core levels and field gradients, in VASP, 2 runs (167 to 168 atoms): 548 to 1,333 s each on 16 vCPUs (AMD EPYC, Intel Xeon).", "r²SCAN single point with a core hole, and its absorption at that density, in VASP, 2 runs (167 to 168 atoms): 1,852 to 2,505 s each on 16 vCPUs (AMD EPYC, Intel Xeon).", "r²SCAN single point with half a core hole, and its absorption at that density, in VASP, 2 runs (167 to 168 atoms): 1,934 to 2,660 s each on 16 vCPUs (AMD EPYC, Intel Xeon).", "LAK single point with a core hole, and its absorption at that density, in VASP, 2 runs (167 to 168 atoms): 1,916 to 2,159 s each on 16 vCPUs (Intel Xeon).", "LAK ground state, with core levels and field gradients, in VASP, 2 runs (167 to 168 atoms): 508 to 967 s each on 16 vCPUs (AMD EPYC, Intel Xeon)."]}